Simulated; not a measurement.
{"material": "bilayer ScOI", "family": "bilayers of layered halides, oxides and other crystals", "design": {"layer": "ScOI"}, "joint": "bilayer ScOI", "method": "Two layers in vacuum, at 0 K, with their atoms and lattice relaxed in r²SCAN+rVV10 (PAW, 500 eV, and 700 eV for the lattice). They are also pressed up to 1.2 Å closer and relaxed again, and the lower minimum is kept. Stiffnesses are those between the layers' centres of mass, with each plane of atoms free to move as a whole, and that for shear is the mean of two directions. The parted layers keep the joint's lattice. Where a crystal has two unlike gaps that alternate, only one is calculated. Band gaps are found on a k-mesh, where any spin–orbit shift is r²SCAN's, and any shift to HSE06 is interpolated from a mesh that may be coarser. Energies and forces have no spin–orbit coupling or dipole correction. No other stacking, magnetic order or charge-density wave is sought.", "check_against_measurements": {"summary": "The gap was compared with those of 43 bulk crystals (Crystallography Open Database), 36 of them with halogens outermost. On the 40 that gave a value it was 0.02 Å too wide on average, and 0.11 Å off in a change between two of them, against 1.0 Å for predicting none. Only three had gaps under 2 Å, which came out about 0.16 Å too narrow, and without them the error is 0.09 Å against 0.46. All but one had at most 8 atoms in a layer's cell, as only half of the list does. The comparison leaves out hydroxides, which are unchecked, and five layers with pnictogens outermost that had been compared earlier, one of which was 1.1 Å wider than its bulk crystal. The stiffnesses were compared with 13 crystals' each, nearly all from a bulk crystal's elastic constants or vibrations, which needn't be a bilayer's. A change in the shear stiffness was off by a factor of 2.3, against 2.7 for predicting none, and one in the normal stiffness by a factor of 2.6, which is no better than predicting none. Without that same pnictogen the factors are 1.5 and 1.9. The work of separation is unchecked.", "properties": {"gap between the layers": {"bar": "met", "least_change_taken_as_resolved": "0.35 Å"}}, "failed": {"normal stiffness": "an error in a change of 0.96 in the logarithm, against a bar of 0.25 and 0.88 for predicting no change"}}, "start": "The layers began as they lie in a library's structure of the crystal, in space group 12, which a learned potential had relaxed. Their gap began at 3.48 Å. Once relaxed, they were pressed 1.2 Å closer and relaxed again, which led to the same energy, within 0.002 J/m².", "spins": "The calculation has no spin polarisation, since parallel spins didn't lower the energy of one layer, as it began, by over 5 meV a cell.", "k_mesh": [14, 8], "values": {"normal_stiffness_GPa_per_nm": 37.8, "breathing_mode_per_cm": 21.7, "breathing_mode_share_of_rigid_motion": 1.0, "shear_stiffness_GPa_per_nm": 7.6, "shear_modes_per_cm": [8.3, 10.8], "gap_between_outermost_nuclei_angstrom": 3.227, "nearest_atoms": "I–I", "nearest_distance_angstrom": 4.05, "work_of_separation_J_per_m2": 0.221, "rigid_pull_angstrom_and_J_per_m2": [[-0.3635, 0.0387], [-0.1835, 0.0082], [-0.0035, 0.0], [0.1765, 0.0053], [0.3565, 0.0182], [0.5365, 0.0348], [0.7165, 0.0526], [0.8965, 0.0701], [1.0765, 0.0864]], "one_layer_as_it_lies_in_the_joint": {"method": "HSE06 plus r²SCAN's spin–orbit shift", "band_gap_eV": 3.0}, "bilayer": {"method": "HSE06 plus r²SCAN's spin–orbit shift", "band_gap_eV": 2.97}}, "structure_before_relaxing": {"lattice_angstrom": [[3.8776, 0.0, 0.0], [0.0, 7.2403, 0.0], [0.0, 0.0, 32.4]], "symbols": ["Sc", "Sc", "Sc", "I", "Sc", "O", "I", "O", "O", "I", "O", "I", "Sc", "Sc", "Sc", "I", "Sc", "O", "I", "O", "O", "I", "O", "I"], "positions_angstrom": [[0.0, 4.818, 10.273], [0.0, 1.206, 10.263], [1.939, 3.018, 12.18], [1.939, 3.015, 8.379], [1.939, 6.629, 12.191], [1.939, 4.851, 11.135], [0.0, 6.604, 7.992], [0.0, 2.984, 11.318], [0.0, 6.662, 11.343], [0.0, 4.821, 14.075], [1.939, 1.173, 11.11], [1.939, 1.231, 14.462], [1.939, 4.222, 20.22], [1.939, 0.611, 20.209], [0.0, 2.423, 22.127], [0.0, 2.419, 18.325], [0.0, 6.034, 22.137], [0.0, 4.256, 21.082], [1.939, 6.009, 17.938], [1.939, 2.389, 21.265], [1.939, 6.067, 21.29], [1.939, 4.226, 24.021], [0.0, 0.578, 21.057], [0.0, 0.636, 24.408]], "layer": [0, 0, 0, 0, 0, 0, 0, 0, 0, 0, 0, 0, 1, 1, 1, 1, 1, 1, 1, 1, 1, 1, 1, 1]}, "structure": {"lattice_angstrom": [[3.8521, 0.0, 0.0], [0.0, 7.1926, 0.0], [0.0, 0.0, 30.24]], "symbols": ["Sc", "Sc", "Sc", "I", "Sc", "O", "I", "O", "O", "I", "O", "I", "Sc", "Sc", "Sc", "I", "Sc", "O", "I", "O", "O", "I", "O", "I"], "positions_angstrom": [[0.0, 4.789, 9.349], [0.0, 1.205, 9.325], [1.926, 3.008, 11.235], [1.926, 2.999, 7.446], [1.926, 6.59, 11.262], [1.926, 4.825, 10.189], [0.0, 6.574, 7.075], [0.0, 2.972, 10.395], [0.0, 6.622, 10.398], [0.0, 4.792, 13.145], [1.926, 1.172, 10.189], [1.926, 1.227, 13.508], [1.926, 4.185, 19.008], [1.926, 0.603, 18.982], [0.0, 2.403, 20.895], [0.0, 2.4, 17.099], [0.0, 5.987, 20.918], [0.0, 4.221, 19.848], [1.926, 5.965, 16.735], [1.926, 2.368, 20.054], [1.926, 6.02, 20.054], [1.926, 4.194, 22.797], [0.0, 0.57, 19.845], [0.0, 0.619, 23.169]], "layer": [0, 0, 0, 0, 0, 0, 0, 0, 0, 0, 0, 0, 1, 1, 1, 1, 1, 1, 1, 1, 1, 1, 1, 1]}, "run_times": ["r²SCAN+rVV10 single points, 2 runs (12 atoms): 15 to 23 s each on 16 vCPUs (AMD EPYC).", "r²SCAN+rVV10 relaxation of the lattice in the DFT code, 2 runs (24 atoms): 219 to 365 s each on 16 vCPUs (AMD EPYC).", "r²SCAN+rVV10 relaxation, 3 runs (12 to 24 atoms): 48 to 69 s each on 16 vCPUs (AMD EPYC).", "r²SCAN+rVV10 single points, 15 runs (24 atoms): 67 to 905 s each on 16 vCPUs (AMD EPYC).", "r²SCAN+rVV10 band edges, 4 runs (12 to 24 atoms): 17 to 40 s each on 16 vCPUs (AMD EPYC).", "r²SCAN spin–orbit band edges (12 atoms): 383 s on 16 vCPUs (Intel Xeon).", "HSE06 band edges, 2 runs (12 to 24 atoms): 546 to 2,978 s each on 16 vCPUs (AMD EPYC, Intel Xeon).", "r²SCAN spin–orbit band edges (24 atoms): 319 s on 60 vCPUs (AMD EPYC)."]}